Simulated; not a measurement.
{"conductor": "Al (fcc)", "space_group": "Fm-3m (225)", "shape": "a free-standing (111) film", "atoms_in_the_bare_cut's_repeat": "Al5", "cover_on_the_upper_face": "F", "nominal_thickness_nm_at_r²SCAN's_lattice": 1.15, "series": ["The (111) films of Al (fcc), with F on the upper face", "Covers on the 1.15 nm (111) film of Al (fcc)"], "about": "The ballistic conductance counts the channels that are open along the current, with the atoms at rest. It's the most that this perfect periodic structure could pass, with ideal contacts, and isn't a resistivity: a real line conducts far less once it's longer than a mean free path, and roughness can scatter its surface's states most.", "method": "Plane-wave PAW DFT in VASP, in r²SCAN, PBEsol and RPBE, at 450 eV, with the datasets F and Al, about 13 Å of vacuum and no dipole correction. The structure is r²SCAN's, and in PBEsol and RPBE it's scaled evenly to that method's own bulk volume, without being relaxed again. The self-consistent run, which gives the work function, has a Gaussian smearing of 0.06 eV, and k-points that span 96 Å or more. In its fixed potential we took the bands and their slopes at 1264 k-points in r²SCAN, on a mesh that is 3 times as fine near the Fermi level. Our own script then continued each level linearly across its cell of that mesh, found the chemical potential at 300 K, and averaged the number of open channels over the electrons' energies. The bulk's values are calculated likewise, along the same direction. The nominal thickness is that of a layer that holds the conductor's atoms at the bulk's mean volume for an atom. The adsorption energy is over the bare film and half of a molecule of F2, at 0 K and with no zero-point energy, so a negative one binds. 1 fΩ m² is 10⁻¹⁵ Ω m², and one quantum is 77.5 µS.", "structure_found_by": "It's a flat cut through the crystal. It keeps r²SCAN's bulk lattice along its plane, in the shortest repeat. PBEsol relaxed all its atoms, both as cut and from a shaken start with no symmetry. The shaken one ended no lower, to within 4 meV, so r²SCAN then relaxed the other. Longer repeats and other packings weren't searched, so it needn't be the lowest form, and a real film might reconstruct or break up. One F atom in each 2 of those repeats was then set on the upper face at 6 places in turn, and the whole film was shaken and relaxed in PBEsol. Those ended up to 0.10 eV apart, and r²SCAN relaxed the lowest, in any symmetry that it nearly had and that cost it no energy. It did the same for the next that was over 0.02 eV higher, and this is the lower of the two. Other coverages, other orders and starts beneath the face weren't tried. The cover has one atom in every 2 repeats of the bare film, or 7.3 per nm². It's perfectly ordered, so it changes the bands but scatters nothing. Its atoms lie 2.8 Å apart, in rows that are 4.9 Å apart and run at 60° to [10-1] and 30° to [1-21]. r²SCAN's relaxation has 0.1 eV of smearing, and k-points that span 40 Å or more. With those it also tried a start with parallel moments and one with mixed signs. No moment of 0.1 μB stayed that lowers the cell by 3 meV, so the final runs start with no spin.", "tests": "Our sums gave free electrons' exact conductance within 1% in one, two and three dimensions, but they can miscount at a node or a small gap, usually upwards, unless the mesh there is very fine. Several metals' bulk conductances are within about 1% of those that a second code, our DFT code, gave by another method, and CoSi's and CuAl2's within 3%. A finer mesh moved most tested bulks' by at most about 1%. In seven films, of Cu, Ru, Mo, NiAl, MoP, CoSi and NbAs, a cutoff of 600 eV, 5 Å more vacuum, denser k-points or a finer mesh for the bands moved r²SCAN's conductance by at most 1.1%, its excess energy by 0.4% and its work function by 0.03 eV (0.7%). ", "lab_check": "The conductance hasn't been checked against measurements. The work functions missed our check, on 24 clean faces of ten elements, in films of 1.5 nm or more, against Derry, Kern and Worth's recommended values (as arXiv:1902.07811 quotes them). On average r²SCAN's were 0.28 eV (5.9%) off, PBEsol's 0.20 eV (4.2%) and RPBE's 0.41 eV (8.7%), mostly too low, where our mark was 5%. Their changes between faces were 38 to 43% off, against a mark of 35%, though about 89% had the right sign.", "results": {"r²SCAN": {"ballistic_conductance_along": {"[10-1]": {"in_quanta_of_2e2_over_h_per_nm_of_width": 15.0, "per_area_of_the_cross_section_per_fOhm_m2": 1.01, "the_bulk's_per_fOhm_m2": 1.37, "over_the_bulk's": 0.733, "over_the_bare_film's": 0.701, "quanta_with_the_chemical_potential_shifted_by_eV": {"-0.2": 13.3, "-0.1": 14.4, "+0.1": 15.6, "+0.2": 16.1}, "conductivity_over_the_bulk's_if_all_states_had_one_lifetime": 0.484}, "[1-21]": {"in_quanta_of_2e2_over_h_per_nm_of_width": 15.8, "per_area_of_the_cross_section_per_fOhm_m2": 1.06, "the_bulk's_per_fOhm_m2": 1.42, "over_the_bulk's": 0.745, "over_the_bare_film's": 0.71, "quanta_with_the_chemical_potential_shifted_by_eV": {"-0.2": 14.4, "-0.1": 15.7, "+0.1": 16.4, "+0.2": 17.0}, "conductivity_over_the_bulk's_if_all_states_had_one_lifetime": 0.531}}, "density_of_states_at_the_chemical_potential_per_eV_and_atom_of_the_conductor": 0.403, "the_bulk's_density_of_states": 0.375, "mean_of_the_two_faces'_work_functions_eV": 4.29, "adsorption_energy_eV_per_atom": -4.23}, "PBEsol": {"lengths_scaled_by": 1.0072, "ballistic_conductance_along": {"[10-1]": {"in_quanta_of_2e2_over_h_per_nm_of_width": 15.8, "per_area_of_the_cross_section_per_fOhm_m2": 1.05, "the_bulk's_per_fOhm_m2": 1.46, "over_the_bulk's": 0.724, "over_the_bare_film's": 0.767, "quanta_with_the_chemical_potential_shifted_by_eV": {"-0.2": 14.1, "-0.1": 15.4, "+0.1": 16.3, "+0.2": 16.4}, "conductivity_over_the_bulk's_if_all_states_had_one_lifetime": 0.494}, "[1-21]": {"in_quanta_of_2e2_over_h_per_nm_of_width": 16.5, "per_area_of_the_cross_section_per_fOhm_m2": 1.1, "the_bulk's_per_fOhm_m2": 1.5, "over_the_bulk's": 0.737, "over_the_bare_film's": 0.778, "quanta_with_the_chemical_potential_shifted_by_eV": {"-0.2": 15.2, "-0.1": 16.6, "+0.1": 17.0, "+0.2": 17.3}, "conductivity_over_the_bulk's_if_all_states_had_one_lifetime": 0.538}}, "density_of_states_at_the_chemical_potential_per_eV_and_atom_of_the_conductor": 0.438, "the_bulk's_density_of_states": 0.405, "mean_of_the_two_faces'_work_functions_eV": 4.34, "adsorption_energy_eV_per_atom": -4.07}, "RPBE": {"lengths_scaled_by": 1.0187, "ballistic_conductance_along": {"[10-1]": {"in_quanta_of_2e2_over_h_per_nm_of_width": 15.7, "per_area_of_the_cross_section_per_fOhm_m2": 1.04, "the_bulk's_per_fOhm_m2": 1.44, "over_the_bulk's": 0.721, "over_the_bare_film's": 0.778, "quanta_with_the_chemical_potential_shifted_by_eV": {"-0.2": 14.0, "-0.1": 15.4, "+0.1": 16.2, "+0.2": 16.4}, "conductivity_over_the_bulk's_if_all_states_had_one_lifetime": 0.498}, "[1-21]": {"in_quanta_of_2e2_over_h_per_nm_of_width": 16.6, "per_area_of_the_cross_section_per_fOhm_m2": 1.09, "the_bulk's_per_fOhm_m2": 1.48, "over_the_bulk's": 0.738, "over_the_bare_film's": 0.793, "quanta_with_the_chemical_potential_shifted_by_eV": {"-0.2": 15.1, "-0.1": 16.6, "+0.1": 17.0, "+0.2": 17.3}, "conductivity_over_the_bulk's_if_all_states_had_one_lifetime": 0.54}}, "density_of_states_at_the_chemical_potential_per_eV_and_atom_of_the_conductor": 0.445, "the_bulk's_density_of_states": 0.411, "mean_of_the_two_faces'_work_functions_eV": 4.25, "adsorption_energy_eV_per_atom": -3.82}}, "agreement_on_the_conductance_per_area": {"[10-1]": {"range_across_methods_as_percent_of_their_mean": 5, "it_is": "below the bulk's in every method"}, "[1-21]": {"range_across_methods_as_percent_of_their_mean": 4, "it_is": "below the bulk's in every method"}}, "inside_the_film": {"about": "In r²SCAN. The shares of the conductance along [10-1] weigh each state by its projections on the atoms' spheres, which favour d orbitals.", "layers": 5, "spacings_of_the_top_layers_in_the_bulk_and_here_A": [[2.303, 2.441], [2.303, 2.347], [2.303, 2.301]], "the_cover": {"atoms_per_nm2": 7.3, "height_over_the_conductor's_highest_atom_A": 1.25, "bonds_within_1.25_times_its_shortest_A": {"Al": [1.88, 1.88]}, "percent_of_the_conductance": 3.8}, "percent_of_the_conductance_by_layer_from_the_top": [["Al2", 18.9], ["Al2", 18.9], ["Al2", 19.4], ["Al2", 18.4], ["Al2", 20.7]]}, "structure_in_r²SCAN": {"repeat_A": [[4.2303, 2.4424, 0.0], [-1.4101, 2.4424, 0.0]], "currents'_directions": {"[10-1]": [1.0, 0.0, 0.0], "[1-21]": [0.0, -1.0, 0.0]}, "atoms_A": [["Al", 1.523, 0.936, 7.363], ["Al", 0.123, 0.127, 9.758], ["Al", 2.888, 1.723, 11.973], ["Al", 1.508, 0.927, 14.557], ["Al", -0.277, -0.104, 16.471], ["Al", 2.934, 3.378, 7.42], ["Al", 1.51, 2.556, 9.692], ["Al", 4.349, 4.195, 12.08], ["Al", 2.869, 3.341, 14.19], ["Al", 1.147, 2.347, 17.157], ["F", 1.834, 1.115, 18.407]]}, "run_times": ["r²SCAN relaxation of a bulk crystal, in VASP, 2 runs (1 atoms): 12 to 28 s each on 16 vCPUs (AMD EPYC).", "r²SCAN bands of a bulk crystal, in VASP (1 atoms): 173 s on 16 vCPUs (AMD EPYC).", "PBEsol relaxation of a bulk crystal, in VASP, 2 runs (1 atoms): 6 to 7 s each on 16 vCPUs (AMD EPYC).", "PBEsol bands of a bulk crystal, in VASP (1 atoms): 65 s on 16 vCPUs (AMD EPYC).", "RPBE relaxation of a bulk crystal, in VASP, 2 runs (1 atoms): 6 to 8 s each on 16 vCPUs (AMD EPYC).", "RPBE bands of a bulk crystal, in VASP (1 atoms): 56 s on 16 vCPUs (AMD EPYC).", "PBEsol relaxation of a film, in VASP, 10 runs (5 to 11 atoms): 17 to 974 s each on 16 vCPUs (AMD EPYC, Intel Xeon).", "r²SCAN relaxation of a film, in VASP, 3 runs (5 to 11 atoms): 80 to 668 s each on 16 vCPUs (AMD EPYC, Intel Xeon).", "r²SCAN single point of a film, in VASP, 7 runs (5 to 11 atoms): 100 to 738 s each on 16 vCPUs (AMD EPYC).", "r²SCAN bands of a film, in VASP, 2 runs (5 to 11 atoms): 633 to 3,644 s each on 16 vCPUs (AMD EPYC).", "r²SCAN single point of a bulk crystal, in VASP (1 atoms): 369 s on 16 vCPUs (Intel Xeon).", "PBEsol bands of a film, in VASP, 2 runs (5 to 11 atoms): 311 to 2,065 s each on 16 vCPUs (AMD EPYC, Intel Xeon).", "PBEsol single point of a bulk crystal, in VASP (1 atoms): 59 s on 16 vCPUs (AMD EPYC).", "RPBE bands of a film, in VASP, 2 runs (5 to 11 atoms): 308 to 1,158 s each on 16 vCPUs (AMD EPYC, Intel Xeon).", "RPBE single point of a bulk crystal, in VASP (1 atoms): 100 s on 16 vCPUs (Intel Xeon).", "PBEsol relaxation of a film, in VASP, which ended unfinished, 2 runs (11 atoms): 1,082 to 1,969 s each on 16 vCPUs (AMD EPYC, Intel Xeon).", "r²SCAN relaxation of a molecule, in VASP, 2 runs (2 atoms): 22 to 31 s each on 16 vCPUs (AMD EPYC).", "r²SCAN single point of a molecule, in VASP (2 atoms): 42 s on 16 vCPUs (AMD EPYC).", "PBEsol single point of a film, in VASP (5 atoms): 85 s on 16 vCPUs (AMD EPYC).", "PBEsol relaxation of a molecule, in VASP, 2 runs (2 atoms): 6 to 47 s each on 16 vCPUs (AMD EPYC).", "PBEsol single point of a molecule, in VASP (2 atoms): 12 s on 16 vCPUs (AMD EPYC).", "RPBE single point of a film, in VASP (5 atoms): 93 s on 16 vCPUs (AMD EPYC).", "RPBE relaxation of a molecule, in VASP, 2 runs (2 atoms): 8 to 17 s each on 16 vCPUs (AMD EPYC).", "RPBE single point of a molecule, in VASP (2 atoms): 12 s on 16 vCPUs (AMD EPYC)."]}